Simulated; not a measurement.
{"material": "amorphous SiO₂/largely crystalline HfO₂ with an oxide layer of 75% Ce and 25% Dy", "family": "dipole layers between amorphous silica and largely crystalline hafnia", "design": {"dopant": "Ce", "codopant": "Dy", "share": 25}, "added_cations_1e14_per_cm2": {"Ce": 5.44, "Dy": 1.81}, "method": "Learned potentials made this structure. NEP89 quenched the two films, and PET-MAD relaxed them, and then, with every mass set to 25 u, melted the middle of the stack at 5000 K, held it at 3200 K for 4.5 ps, cooled it to 1400 K in 9 ps and then to 100 K, and relaxed it. r²SCAN in our DFT code at 500 eV (PAW, Γ point, dipole correction) then relaxed it for up to 12 steps, towards 0.12 eV/Å. Atoms tagged 0 stayed where the potentials put them, and those tagged 2 moved as one body. The undoped stacks' and crystalline oxides' values were calculated beforehand in our DFT code, with the same PAW files. A threshold shift is the vacuum step of a blank, which is the same stack with a layer of HfO₂, less this stack's. The learned potential is poor for open 4f shells, so it melted Y in place of Dy, and only the DFT relaxation tells the two apart. There Dy is trivalent, with its 4f electrons held in the core, so their levels are left out of the gap.", "check_against_measurements": "This method missed its check: for six elements, differences between mean shifts were 0.32 V off, where 0.25 was allowed and predicting no change gives 0.44. That supports a large change's direction, and not its size. The other quantities are unchecked. No measured shift was compared for Ce. Measured with Dy alone, in other stacks: about −0.25 V from a 1 nm cap, of which an unknown share reached the interface (Van Elshocht et al., Journal of Vacuum Science and Technology B 27, 209, 2009).", "limits": "There is no silicon channel, gate metal or fixed charge, and the layer was put at the interface by hand. The potentials have no explicit long-range electrostatics. PET-MAD's energies favour large dipoles more than r²SCAN's do, so it probably exaggerates differences between layers. The slab's free faces can set its gap. The melt's height is fixed by an assumed volume for each oxide, which the added thickness mostly repeats.", "note": "This is one small glass. Its step scatters from glass to glass by 0.6 to 1.2 V, depending on the layer, so only the mean of many is a prediction. A state's shares are as our DFT code divides it among the atoms, and another division would give other shares.", "caution": "Some of these results are doubtful; see the notes after them.", "zero_of_the_shifts": "The blank only adds HfO₂ to HfO₂, which should shift nothing, yet its vacuum step lies 0.26 ± 0.05 V from that of the stack with no layer, for an unknown cause. So the zero of these shifts is unsure by about that much, and those from the blank were mostly more negative than the measured ones.", "threshold_shift_of_all_cells_V": {"mean": -0.391, "standard_error": 0.057, "cells": 126, "mean_from_the_stack_with_no_layer": -0.13}, "r2SCAN": {"vacuum_step_hafnia_less_silica_eV": -0.966, "slab_gap_eV": 1.487, "highest_filled_state_shares": {"O": 0.95, "Si": 0.0, "Hf": 0.04, "Ce": 0.01, "Dy": 0.0}, "lowest_empty_state_shares": {"O": 0.03, "Si": 0.0, "Hf": 0.0, "Ce": 0.97, "Dy": 0.0}, "threshold_shift_V": -0.642, "largest_force_left_eV_per_angstrom": 0.064, "dopants": {"Ce": {"effective_coordination_number": 5.07, "oxygen_bond_angstrom": 2.233, "share_of_its_oxygens_on_Si": 0.46, "share_of_its_oxygens_on_Hf": 0.58}, "Dy": {"effective_coordination_number": 4.65, "oxygen_bond_angstrom": 2.247, "share_of_its_oxygens_on_Si": 0.6, "share_of_its_oxygens_on_Hf": 0.6}}, "Si_O_Si_bridges": 39, "oxygens_on_one_Si": 18, "O_O_bonds": 0}, "structure_from_the_learned_potentials": {"cell_angstrom": [10.5, 10.5, 29.0], "elements": "O O O Si O Si O Si O O O Si Si O Si O Si O O Si O O O Si Si O O O Si Si O Si O Si O Si O Si O Si O O Si O Si O O O O Si O O O O O O O O O O Si O Si O Si O O O O O Si O Hf Hf O Hf O O O O O O Hf O Hf Hf O Hf O Hf O O O O O Hf Hf Hf O O Hf O Hf O O O O Hf Hf O O O Hf O O O Hf O O Hf O O O Hf O O O O O O Hf O Hf O O O Hf O O Hf O O Hf O O O O Ce O O O O Ce O Dy O Ce O O Dy O O Ce Ce O Ce O", "tags": "11101001101000111110100100000011100101010110010010110101001111001000111022211212212212111122111211121212112121212212112221222121211121221212122111111111111111111111111", "positions_angstrom": [[2.746, 5.888, 9.879], [2.34, 5.636, 12.524], [2.424, 9.933, 9.816], [3.048, 6.274, 8.379], [5.88, 5.942, 9.843], [3.704, 4.766, 5.914], [3.866, 1.414, 7.424], [2.666, 9.7, 11.411], [7.937, 4.786, 14.52], [5.513, 8.206, 5.299], [4.129, 9.009, 11.554], [8.765, 9.824, 6.232], [5.03, 0.634, 8.241], [2.208, 0.648, 5.475], [0.199, 8.094, 11.125], [2.965, 2.508, 14.215], [5.649, 7.24, 8.937], [7.008, 5.388, 12.175], [8.437, 1.334, 9.754], [8.962, 6.721, 6.423], [5.592, 6.436, 17.195], [8.94, 5.704, 7.702], [10.147, 10.12, 5.387], [0.327, 2.8, 16.998], [7.987, 1.631, 8.218], [7.657, 6.452, 5.452], [0.04, 3.918, 8.86], [5.44, 9.821, 7.349], [5.764, 9.775, 5.742], [8.961, 4.293, 8.499], [1.587, 8.565, 11.883], [5.432, 9.57, 10.761], [0.84, 1.392, 9.301], [3.611, 1.467, 5.824], [2.461, 5.691, 5.311], [5.001, 5.542, 15.909], [8.666, 0.412, 7.421], [6.53, 0.349, 13.409], [1.766, 6.825, 7.557], [1.041, 10.27, 9.058], [6.324, 6.992, 7.496], [8.002, 4.421, 9.824], [1.757, 5.452, 11.062], [6.371, 1.542, 8.291], [6.106, 6.777, 5.891], [7.649, 1.441, 12.974], [8.414, 3.063, 7.569], [5.112, 5.533, 5.488], [10.488, 9.28, 9.919], [1.471, 6.856, 5.948], [6.18, 8.504, 9.814], [3.477, 5.643, 15.509], [4.819, 0.511, 5.147], [9.53, 2.089, 17.752], [8.879, 8.308, 6.828], [5.578, 3.536, 10.885], [3.632, 4.993, 7.534], [3.628, 3.132, 5.501], [0.433, 6.485, 10.833], [9.411, 8.34, 12.063], [6.529, 4.885, 13.683], [4.163, 8.576, 15.938], [1.202, 9.896, 5.894], [1.726, 8.403, 5.414], [6.604, 4.734, 10.66], [1.096, 9.805, 7.498], [4.09, 7.516, 8.577], [7.354, 10.024, 5.415], [4.845, 0.28, 9.818], [1.715, 3.792, 10.759], [0.545, 2.869, 10.044], [10.402, 6.494, 5.681], [4.121, 9.462, 23.419], [9.378, 9.457, 23.431], [5.268, 0.709, 23.853], [3.842, 9.307, 19.94], [1.812, 4.113, 20.293], [0.342, 2.457, 22.034], [10.176, 2.505, 11.347], [5.594, 5.961, 22.034], [5.264, 4.212, 23.848], [2.554, 0.588, 12.252], [4.117, 5.958, 23.418], [8.124, 2.457, 21.848], [1.681, 0.853, 14.203], [1.459, 0.709, 22.316], [6.99, 0.72, 20.208], [8.888, 5.736, 19.841], [9.454, 8.104, 19.388], [5.619, 6.001, 19.219], [0.345, 9.459, 22.036], [8.119, 5.961, 21.847], [7.814, 9.903, 17.598], [9.44, 0.229, 19.762], [4.112, 2.272, 17.885], [1.454, 7.708, 22.312], [5.636, 1.107, 18.529], [2.727, 2.364, 19.525], [7.124, 9.746, 14.465], [2.828, 0.714, 23.792], [0.536, 9.534, 19.329], [0.021, 7.703, 23.846], [2.394, 5.95, 19.714], [5.264, 7.709, 23.85], [5.579, 9.465, 18.769], [3.98, 4.88, 19.104], [8.082, 0.709, 23.81], [2.332, 9.293, 16.493], [4.118, 2.458, 23.421], [1.524, 0.77, 20.172], [2.867, 5.956, 21.83], [0.456, 5.958, 18.85], [1.455, 4.207, 22.314], [2.873, 9.47, 21.831], [7.938, 1.9, 15.627], [5.599, 9.462, 22.039], [8.622, 2.122, 19.687], [5.135, 1.054, 13.816], [2.824, 4.21, 23.787], [9.376, 2.455, 23.431], [0.339, 5.956, 22.031], [8.259, 5.696, 17.955], [8.079, 7.71, 23.804], [6.709, 4.21, 22.33], [0.021, 4.206, 23.849], [6.923, 7.534, 20.159], [2.871, 2.457, 21.83], [5.47, 3.708, 13.646], [2.825, 7.711, 23.782], [4.217, 0.866, 19.995], [7.814, 9.335, 19.58], [1.573, 2.777, 17.966], [9.373, 5.955, 23.43], [2.864, 0.691, 15.946], [8.078, 4.208, 23.804], [8.128, 9.467, 21.848], [4.344, 2.084, 15.726], [0.025, 0.706, 23.851], [4.152, 7.31, 19.813], [6.713, 0.71, 22.334], [0.3, 9.627, 17.3], [5.598, 2.459, 22.04], [6.708, 7.71, 22.331], [5.547, 0.62, 16.535], [5.862, 6.157, 14.562], [10.232, 0.455, 13.616], [10.492, 6.589, 14.452], [9.172, 0.287, 15.927], [8.518, 7.829, 15.773], [5.504, 3.987, 16.23], [6.858, 4.712, 20.151], [6.45, 10.067, 11.91], [9.126, 0.708, 11.696], [10.221, 4.242, 16.527], [2.22, 6.903, 14.285], [2.582, 9.547, 18.497], [7.891, 3.732, 16.608], [0.459, 1.789, 15.704], [9.449, 3.899, 19.989], [4.202, 2.636, 12.352], [1.658, 7.324, 16.535], [1.622, 7.912, 20.25], [8.646, 7.134, 13.842], [6.096, 8.875, 16.422], [1.765, 9.318, 14.556], [10.236, 6.642, 16.958], [7.09, 2.548, 18.42]]}, "structure_after_r2SCAN": {"cell_angstrom": [10.5, 10.5, 29.0], "elements": "O O O Si O Si O Si O O O Si Si O Si O Si O O Si O O O Si Si O O O Si Si O Si O Si O Si O Si O Si O O Si O Si O O O O Si O O O O O O O O O O Si O Si O Si O O O O O Si O Hf Hf O Hf O O O O O O Hf O Hf Hf O Hf O Hf O O O O O Hf Hf Hf O O Hf O Hf O O O O Hf Hf O O O Hf O O O Hf O O Hf O O O Hf O O O O O O Hf O Hf O O O Hf O O Hf O O Hf O O O O Ce O O O O Ce O Dy O Ce O O Dy O O Ce Ce O Ce O", "tags": "11101001101000111110100100000011100101010110010010110101001111001000111022211212212212111122111211121212112121212212112221222121211121221212122111111111111111111111111", "positions_angstrom": [[2.765, 5.886, 9.876], [2.33, 5.59, 12.478], [2.478, 9.847, 9.727], [3.048, 6.274, 8.379], [5.818, 5.886, 9.758], [3.704, 4.766, 5.914], [3.866, 1.414, 7.424], [2.693, 9.657, 11.33], [7.864, 4.776, 14.283], [5.513, 8.206, 5.299], [4.168, 9.006, 11.55], [8.765, 9.824, 6.232], [5.03, 0.634, 8.241], [2.208, 0.648, 5.475], [0.229, 8.051, 11.035], [2.916, 2.592, 13.924], [5.639, 7.223, 8.919], [6.898, 5.331, 12.032], [8.487, 1.404, 9.723], [8.962, 6.721, 6.423], [5.582, 6.577, 16.912], [8.94, 5.704, 7.702], [10.147, 10.12, 5.387], [0.326, 2.982, 16.665], [7.987, 1.631, 8.218], [7.657, 6.452, 5.452], [0.04, 3.918, 8.86], [5.44, 9.821, 7.349], [5.764, 9.775, 5.742], [8.961, 4.293, 8.499], [1.63, 8.494, 11.785], [5.458, 9.553, 10.726], [0.897, 1.373, 9.279], [3.611, 1.467, 5.824], [2.461, 5.691, 5.311], [4.963, 5.615, 15.71], [8.666, 0.412, 7.421], [6.518, 0.471, 13.216], [1.766, 6.825, 7.557], [1.083, 10.257, 9.038], [6.324, 6.992, 7.496], [8.0, 4.422, 9.804], [1.763, 5.408, 11.022], [6.371, 1.542, 8.291], [6.106, 6.777, 5.891], [7.615, 1.569, 12.773], [8.414, 3.063, 7.569], [5.112, 5.533, 5.488], [10.526, 9.266, 9.872], [1.471, 6.856, 5.948], [6.199, 8.468, 9.798], [3.421, 5.63, 15.386], [4.819, 0.511, 5.147], [9.558, 2.229, 17.43], [8.879, 8.308, 6.828], [5.551, 3.454, 10.706], [3.632, 4.993, 7.534], [3.628, 3.132, 5.501], [0.424, 6.429, 10.77], [9.417, 8.294, 11.931], [6.408, 4.818, 13.521], [4.145, 8.594, 15.523], [1.202, 9.896, 5.894], [1.726, 8.403, 5.414], [6.55, 4.674, 10.538], [1.096, 9.805, 7.498], [4.09, 7.516, 8.577], [7.354, 10.024, 5.415], [4.849, 0.276, 9.816], [1.794, 3.744, 10.686], [0.574, 2.842, 10.015], [10.402, 6.494, 5.681], [4.109, 9.58, 23.028], [9.366, 9.576, 23.04], [5.256, 0.828, 23.462], [3.889, 9.428, 19.603], [1.802, 4.241, 19.906], [0.33, 2.576, 21.644], [10.253, 2.471, 11.341], [5.581, 6.079, 21.643], [5.252, 4.33, 23.457], [2.507, 0.594, 12.059], [4.105, 6.077, 23.027], [8.112, 2.576, 21.457], [1.66, 0.952, 13.998], [1.447, 0.828, 21.926], [6.989, 0.806, 19.833], [8.939, 5.851, 19.511], [9.468, 8.215, 18.986], [5.615, 6.106, 18.93], [0.333, 9.577, 21.645], [8.107, 6.079, 21.456], [7.84, 9.918, 17.212], [9.438, 0.324, 19.378], [4.127, 2.407, 17.527], [1.442, 7.826, 21.922], [5.628, 1.228, 18.172], [2.742, 2.509, 19.154], [7.157, 9.946, 14.311], [2.816, 0.832, 23.401], [0.566, 9.663, 18.974], [0.009, 7.822, 23.455], [2.388, 6.068, 19.313], [5.252, 7.828, 23.459], [5.596, 9.574, 18.397], [3.988, 4.981, 18.76], [8.07, 0.828, 23.419], [2.386, 9.393, 16.196], [4.106, 2.577, 23.03], [1.507, 0.922, 19.781], [2.855, 6.074, 21.438], [0.403, 6.06, 18.549], [1.443, 4.326, 21.923], [2.861, 9.588, 21.44], [7.889, 2.072, 15.389], [5.587, 9.58, 21.648], [8.634, 2.21, 19.363], [5.056, 1.06, 13.503], [2.812, 4.329, 23.396], [9.364, 2.573, 23.04], [0.327, 6.074, 21.64], [8.246, 5.872, 17.652], [8.067, 7.828, 23.413], [6.697, 4.328, 21.939], [0.009, 4.324, 23.458], [6.919, 7.654, 19.791], [2.859, 2.575, 21.439], [5.363, 3.619, 13.511], [2.813, 7.83, 23.391], [4.224, 0.986, 19.64], [7.825, 9.43, 19.214], [1.607, 2.94, 17.581], [9.361, 6.074, 23.039], [2.878, 0.797, 15.648], [8.066, 4.327, 23.413], [8.116, 9.585, 21.457], [4.367, 2.236, 15.381], [0.013, 0.825, 23.46], [4.143, 7.431, 19.473], [6.701, 0.829, 21.942], [0.316, 9.721, 16.944], [5.586, 2.578, 21.649], [6.696, 7.829, 21.94], [5.526, 0.722, 16.197], [5.75, 6.14, 14.3], [10.165, 0.417, 13.51], [10.527, 6.653, 14.307], [9.137, 0.473, 15.62], [8.333, 7.734, 15.399], [5.55, 4.1, 16.023], [6.843, 4.79, 19.796], [6.544, 10.061, 11.798], [9.118, 0.675, 11.608], [10.191, 4.424, 16.244], [2.258, 6.97, 14.147], [2.616, 9.695, 18.178], [7.911, 3.903, 16.425], [0.442, 1.994, 15.356], [9.44, 4.002, 19.602], [4.072, 2.612, 12.061], [1.709, 7.427, 16.378], [1.602, 8.021, 19.861], [8.644, 6.944, 13.562], [6.084, 8.956, 16.104], [1.732, 9.398, 14.309], [10.201, 6.886, 16.696], [7.105, 2.624, 18.105]]}, "notes_on_the_results": {"known_limit": "Where our DFT code holds a lanthanide's 4f shell in the core, it uses pslibrary's PAW files with an added f projector. That projector was set by agreement with VASP, so a repeat in VASP isn't wholly independent. "}, "run_times": ["melt and quench of 2 cells with the learned potential PET-MAD, 64 runs (167 atoms): 2,269 to 6,037 s each on 4 vCPUs (AMD EPYC, Intel Xeon).", "r²SCAN relaxation in our DFT code, 127 runs (167 atoms): 453 to 4,989 s each on 16 vCPUs (AMD EPYC, Intel Xeon).", "HSE06 single point in our DFT code, 4 runs (167 atoms): 740 to 1,771 s each on 16 vCPUs (Intel Xeon).", "r²SCAN relaxation in our DFT code, with no result as it passed its time limit: 21,604 s on 16 vCPUs (Intel Xeon)."]}